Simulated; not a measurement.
{"formula": "Cu2GaBS4", "space_group": "I-4", "property": "point defect", "of": {"defect": "F on S's site"}, "method": {"name": "HSE06 supercell at one k-point, with the atoms held where r²SCAN left them after a search in PBEsol, and corrected for its size", "program": "VASP 6.6.1, with our DFT code for the band gap and the permittivities, and pydefect 0.10.1 for the correction", "known_error": "Twenty donors' levels were 0.13 eV from measured ones on average, but the eight deeper than 0.1 eV were 0.3 off and the worst 1.2."}, "notes": ["Charges from +1 to −1 were calculated, in a supercell of 48 atoms whose images lie 9.5 Å apart. There, at one mean-value k-point, away from Γ, VASP relaxed twelve defect structures with PBEsol, and then, with r²SCAN, the best at each charge that the defect held. A relaxation stops, often at its first step in the second functional, once it is predicted to gain under 4 meV more in the first or 8 meV in the second, and that gain is counted. One that runs out of steps may have up to 50 meV left. The size correction (after Kumagai and Oba) uses a static permittivity of 9.4 to 9.7 by axis.", "Only the nearest neighbours are listed, so longer bonds may be left out.", "The remaining notes are on the crystal's structure and ground state.", "r²SCAN puts Cu's and Ag's filled d levels too high, so such a compound's gap is typically 0.6 to 1.1 eV too narrow, and can close."], "caution": "Some of these results are doubtful; see the notes after them.", "structure": {"cell": {"a": 5.138, "c": 9.851}, "sites": [["Cu", "2a", 0, 0, 0], ["Cu", "2c", 0, 0.5, 0.25], ["Ga", "2b", 0, 0, 0.5], ["B", "2d", 0, 0.5, 0.75], ["S", "8g", 0.2185, 0.2778, 0.8627]], "relaxed_in": "r²SCAN", "starting_structure": "a calculated one from the Open Quantum Materials Database"}, "values": {"host_band_gap_eV": 3.08, "stable_charges": [1, -1], "further_charges_may_be_stable": true, "transition_levels": [{"charges": "+1/-1", "above_valence_band_eV": 1.36, "below_conduction_band_eV": 1.72}]}, "ground_state": {"method": "r²SCAN", "program": "our DFT code", "energy_above_hull_meV_per_atom": 9, "magnetic_order": "none"}, "notes_on_the_results": {"notes": ["VASP then ran HSE06 on four of the defect's structures and on the perfect cell, with the atoms held. Those are the states that were stable in r²SCAN or might become so, and the hybrid hasn't tested any other charge. The valence-band top is the perfect cell's highest level, moved by r²SCAN's step from its k-point to the true top, and the gap of 3.1 eV is HSE06's by our DFT code.", "As the Fermi level rises through the gap, the defect's charge goes from +1 to −1. (+1/−1) lies 1.36 eV above the valence-band top and 1.72 eV below the conduction-band bottom. It takes more than one electron at once, but there the charge 0 lies 0.02 eV higher, so near that a negative U isn't shown.", "Counting from the valence-band top, the study from r²SCAN's energies, in the same gap, has (+1/−1) at 1.30 eV.", "At a charge of +1, it has 1 B at 1.41 Å, where S had 1 B at 1.95 Å, 2 Cu at 2.26 to 2.32 Å and 1 Ga at 2.29 Å (of which 2 Cu are now 3.14 Å away and 1 Ga is now 2.82 Å away), and lies 0.6 Å off the site. At a charge of −1, it has 1 B at 1.40 Å and 1 Ga at 2.42 Å, where S had 1 B at 1.95 Å, 2 Cu at 2.26 to 2.32 Å and 1 Ga at 2.29 Å (of which 2 Cu are now 2.76 to 3.05 Å away), and lies 0.8 Å off the site, and one Ga atom has moved 1.2 Å off its site.", "HSE06 often makes so wide a gap too narrow, by a few tenths of an eV or, in the widest, by over 2 eV, so levels may lie further from one edge or both than is given, and one just inside the true gap may be missed."]}, "run_times": {"this_property": ["Our DFT code, r²SCAN single point (8 atoms, 75 k-points): 9 s on 4 vCPUs (AMD EPYC).", "Our DFT code, HSE06 single point with band energies (8 atoms, 75 k-points, bands at 5 k-points): 46 s on 16 vCPUs (AMD EPYC).", "Our DFT code, r²SCAN single point with band energies (8 atoms, 128 k-points, bands at 4 k-points): 9 s on 4 vCPUs (AMD EPYC).", "Our DFT code, r²SCAN DFPT Γ-point phonons, permittivity and Born charges with their ground state (8 atoms, 128 k-points, further k-points of its own for the field's response): 21 s on 16 vCPUs (AMD EPYC).", "pydefect, finite-size charge corrections, 16 runs: 2 to 3 s each on 4 vCPUs (AMD EPYC), summing to 41 s.", "Its runs, timed or not, include those on the perfect crystal, and the semilocal search for the defect's structures."]}}